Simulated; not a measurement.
{"formula": "Ga2Al2GeO8", "space_group": "C2/m", "property": "band gap under pressure", "method": {"name": "r²SCAN, from cells of slightly less and more volume with the shape and atoms relaxed, at 0 K", "program": "dft", "known_error": "In our tests of r²SCAN on nine mostly stiff crystals without moments, the gap's dE/d ln V was on average 1.0 eV from the measured one and its dE/dP 7 meV per GPa, though a soft crystal's error per GPa can be many times that."}, "notes": ["The remaining notes are on the crystal's structure and ground state.", "The gap in r²SCAN is typically 20 to 30% too narrow, by our tests."], "caution": "The crystal's structure or ground state is in some doubt; see the notes after the results.", "values": {"gap_slope_with_pressure_meV_per_GPa": 51.7, "gap_slope_with_log_volume_eV": -9.14, "least_direct_gap_slope_with_log_volume_eV": -9.2, "hydrostatic_bulk_modulus_GPa": 177}, "structure": {"cell": {"a": 12.064, "b": 2.965, "c": 9.266, "beta": 124.79}, "sites": [["Ga", "4i", 0.237, 0, 0.6386], ["Al", "4i", 0.4648, 0, 0.285], ["Ge", "2a", 0, 0, 0], ["O", "4i", 0.1021, 0, 0.6945], ["O", "4i", 0.1658, 0, 0.2123], ["O", "4i", 0.3583, 0, 0.5413], ["O", "4i", 0.4462, 0, 0.0819]], "relaxed_in": "r²SCAN", "starting_structure": "a calculated one from the Open Quantum Materials Database"}, "ground_state": {"method": "r²SCAN", "program": "dft", "energy_above_hull_meV_per_atom": 23, "band_gap_eV": 3.94, "magnetic_order": "none"}, "notes_on_the_results": {"notes": ["With 2% less and more volume (steps of 0.02 in ln V), and the shape and atoms relaxed, the pressure changes by +3.68 and −3.39 GPa, which is a bulk modulus of 177 GPa. Each 1% of volume changes a by 0.59%, b by 0.15% and c by 0.28%, and the angles too.", "The r²SCAN gap changes by +184 meV when squeezed and by −181 meV when stretched, so dE/d ln V is −9.14 eV and dE/dP is 51.7 meV per GPa.", "The least direct gap changes by +186 meV when squeezed and by −182 meV when stretched, so its dE/d ln V is −9.20 eV and its dE/dP is 52.0 meV per GPa.", "The remaining notes are on the crystal's structure and ground state.", "Another structure of this formula, one from OQMD in space group C2/m too but with its atoms arranged differently, lies 18 meV per atom below the crystal."]}, "run_times": {"this_property": ["r²SCAN relaxation in a fixed cell, 7 runs (13 atoms, 300 k-points): from 11 s (2 steps) to 19 s (5 steps) on 16 vCPUs (AMD EPYC), summing to 1.9 min.", "r²SCAN single point with band energies, 3 runs (13 atoms, 81 k-points, bands at 64 k-points): 10 to 11 s each on 4 vCPUs (AMD EPYC), summing to 31 s.", "Together these used 32 vCPU-minutes."]}}